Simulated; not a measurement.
{"material": "amorphous Si₇₂H₁₀C₉N₉ at 2.497 g/cm³", "family": "covalent amorphous films", "design": {"base": "Si", "second": "N", "second_percent": 9, "third": "C", "third_percent": 9, "fourth": "H", "fourth_percent": 10, "packing": 104}, "nominal_atomic_percent": {"C": 9.0, "H": 10.0, "N": 9.0, "Si": 72.0}, "method": "One cell of this glass, which learned potentials quenched from the melt and DFT then relaxed. One cell's values scatter about the glass's. Springs hindered gas molecules from forming while it was hot, and where there is Si they also hinder any O from bonding to C or H. The density is an input. So fast a quench leaves far more dangling bonds than a real film has, and the composition may really crystallise or unmix. VASP then calculated the cells in r²SCAN+rVV10 at one k-point, without spin. A cell counts as relaxed if no force is over 0.15 eV/Å. A learned potential proposes how the ions follow a strain or a field, and directions in which it slides are pinned. That can leave one cell's modulus a fifth too high. The moduli are Voigt's averages, an upper bound. Neighbours are counted within 0.4 Å of the sum of their covalent radii but not across four-membered rings, and their means are over the atoms other than hydrogen. The mean bond length averages each kind of bond's median, and leaves out bonds to hydrogen. The formation energy is from the elements' crystals and molecules, whose runs had their own cutoff and k-meshes, with no correction. The electrons' responses are plain r²SCAN's. The spectrum is of independent electrons on a finer mesh, with the empty bands raised by HSE06's shift. The index is at 633 nm, from ε∞ in a finite field, with that spectrum's dispersion. A defect's absorption can pull a cell's index below √ε∞.", "check_against_measurements": {"summary": "Against measurements on deposited films, at their measured densities, this method's mean error, and its root-mean-square error in a change, were: Young's modulus 15% high and 31% (9 cases, and 4 with no value); index 31% high and 76% (10 cases, and 7 with no value); dielectric constant κ 4% low and 23% (13 cases, and 1 with no value). Over amorphous materials of all sorts, they were 1% high and 2% for 50 bond lengths, and 1% high and 13% for 53 coordination numbers. The index did no better than predicting no change. No formation energy or thermal conductivity was compared.", "properties": {"Young's modulus": {"bar": "missed, with an error in a change of 31%, against a bar of 22% and 143% for predicting no change", "least_change_taken_as_resolved": "37%"}, "dielectric constant κ": {"bar": "missed, with an error in a change of 23%, against a bar of 15% and 40% for predicting no change", "least_change_taken_as_resolved": "27%"}, "mean bond length": {"bar": "missed, with an error in a change of 2.7% among films, against a bar of 2% and 22% for predicting no change", "least_change_taken_as_resolved": "4%"}, "mean coordination number": {"bar": "missed, with an error in a change of 13% (15% among films), against a bar of 10% and 69% for predicting no change", "least_change_taken_as_resolved": "17%"}}, "failed": {"refractive index": "an error in a change of 76%, against a bar of 3.5% and 18% for predicting no change"}}, "atoms_in_the_cell": {"C": 10, "H": 11, "N": 9, "Si": 76}, "density_g_per_cm3": 2.497, "youngs_modulus_gpa": 134.007, "mean_coordination": 3.947, "mean_bond_length_angstrom": 2.16, "formation_energy_ev_per_atom": 0.063, "pressure_gpa": 4.229, "bulk_modulus_gpa": 94.355, "shear_modulus_gpa": 53.039, "failures": [], "structure_from_the_learned_potential": {"cubic_cell_side_angstrom": 11.673, "positions_angstrom": {"C": [[1.681, 1.623, 0.181], [0.979, 6.51, 11.345], [1.099, 9.727, 0.404], [2.369, 7.048, 1.802], [11.302, 2.086, 2.557], [11.636, 4.009, 11.623], [6.513, 5.916, 10.918], [0.757, 4.612, 2.844], [11.45, 5.514, 11.327], [11.244, 7.326, 1.916]], "H": [[6.634, 5.887, 0.328], [6.099, 3.629, 0.696], [0.816, 1.163, 11.352], [3.63, 5.285, 8.132], [6.249, 4.909, 10.601], [11.57, 2.368, 3.586], [5.196, 7.414, 9.045], [8.561, 4.029, 8.201], [5.559, 3.92, 9.191], [0.444, 4.341, 3.863], [4.993, 5.385, 1.58]], "N": [[9.711, 4.875, 1.778], [2.257, 3.8, 9.834], [3.539, 6.129, 10.542], [1.135, 5.938, 8.566], [9.072, 7.106, 11.587], [2.707, 4.277, 0.872], [3.544, 4.742, 3.655], [8.726, 7.299, 3.089], [2.481, 2.23, 2.961]], "Si": [[1.307, 1.335, 1.998], [2.451, 3.941, 2.573], [10.237, 6.204, 0.797], [2.865, 1.829, 4.643], [8.186, 6.418, 10.264], [11.084, 10.213, 11.307], [5.057, 5.381, 3.064], [6.747, 10.031, 8.534], [4.744, 6.758, 6.124], [5.039, 6.982, 10.46], [5.036, 10.253, 6.905], [8.911, 5.551, 3.157], [3.828, 1.269, 9.067], [11.02, 10.29, 3.527], [7.021, 6.72, 6.756], [6.844, 2.222, 3.361], [10.144, 0.65, 2.817], [7.434, 1.295, 9.752], [5.269, 1.661, 4.967], [10.37, 7.856, 8.315], [2.606, 5.94, 0.33], [7.02, 4.467, 3.809], [6.164, 11.172, 10.533], [5.851, 11.074, 4.939], [3.752, 8.11, 2.257], [10.991, 1.708, 6.716], [7.92, 10.067, 4.636], [8.629, 8.348, 6.126], [0.126, 6.628, 9.794], [6.345, 9.448, 1.6], [5.228, 7.488, 3.962], [3.597, 8.507, 7.087], [9.944, 8.456, 2.488], [11.384, 5.35, 7.728], [6.711, 2.579, 6.629], [11.533, 1.695, 8.952], [1.408, 0.518, 5.975], [9.493, 4.766, 9.124], [1.279, 6.943, 5.087], [4.626, 8.779, 0.192], [8.546, 11.517, 8.31], [3.094, 11.403, 7.551], [11.61, 3.779, 6.077], [6.674, 2.316, 1.07], [3.028, 10.012, 3.279], [8.697, 1.204, 6.436], [0.067, 9.648, 7.842], [2.304, 8.99, 5.238], [7.81, 10.414, 0.207], [7.278, 8.248, 3.307], [0.918, 6.453, 2.89], [5.048, 10.972, 2.739], [0.398, 10.179, 5.602], [9.829, 4.988, 5.237], [9.332, 8.797, 0.224], [2.251, 9.533, 8.73], [3.168, 0.66, 11.226], [2.23, 3.422, 6.283], [5.13, 0.593, 0.735], [10.704, 7.019, 6.024], [1.713, 3.406, 11.415], [0.968, 7.92, 0.869], [7.944, 7.989, 8.536], [8.374, 0.66, 4.211], [2.666, 5.352, 9.238], [9.596, 0.079, 0.698], [7.642, 4.628, 6.036], [3.09, 5.315, 5.283], [1.189, 10.653, 2.105], [10.418, 3.152, 10.469], [8.682, 2.019, 11.515], [2.048, 2.594, 8.585], [11.133, 3.813, 1.775], [2.683, 10.019, 11.054], [10.747, 11.184, 9.206], [5.775, 2.525, 8.732]]}}, "structure_relaxed_by_dft": {"cubic_cell_side_angstrom": 11.673, "positions_angstrom": {"C": [[1.682, 1.604, 0.169], [0.994, 6.539, 11.351], [1.082, 9.748, 0.409], [2.36, 7.033, 1.818], [11.309, 2.084, 2.554], [11.647, 4.01, 11.606], [6.507, 5.87, 11.046], [0.757, 4.594, 2.849], [11.455, 5.519, 11.305], [11.244, 7.314, 1.934]], "H": [[6.615, 5.877, 0.464], [6.035, 3.601, 0.666], [0.805, 1.157, 11.34], [3.668, 5.256, 8.133], [6.276, 4.842, 10.751], [11.564, 2.378, 3.588], [5.26, 7.304, 9.074], [8.56, 4.047, 8.242], [5.539, 3.937, 9.252], [0.438, 4.313, 3.863], [4.968, 5.368, 1.579]], "N": [[9.715, 4.853, 1.757], [2.268, 3.771, 9.825], [3.525, 6.098, 10.549], [1.158, 5.904, 8.561], [9.087, 7.12, 11.611], [2.702, 4.263, 0.88], [3.54, 4.743, 3.67], [8.711, 7.277, 3.075], [2.499, 2.21, 2.964]], "Si": [[1.309, 1.328, 1.991], [2.451, 3.931, 2.583], [10.253, 6.198, 0.797], [2.863, 1.809, 4.652], [8.128, 6.44, 10.328], [11.053, 10.215, 11.304], [5.056, 5.365, 3.061], [6.791, 9.999, 8.493], [4.787, 6.739, 6.135], [5.046, 6.915, 10.497], [5.055, 10.249, 6.871], [8.911, 5.53, 3.132], [3.87, 1.266, 9.06], [10.983, 10.27, 3.554], [7.115, 6.849, 6.655], [6.811, 2.212, 3.34], [10.156, 0.651, 2.816], [7.443, 1.283, 9.748], [5.277, 1.666, 4.997], [10.37, 7.82, 8.375], [2.604, 5.93, 0.346], [7.01, 4.446, 3.78], [6.149, 11.174, 10.479], [5.865, 11.071, 4.905], [3.726, 8.125, 2.268], [10.956, 1.744, 6.712], [7.93, 10.103, 4.445], [8.672, 8.689, 6.198], [0.156, 6.606, 9.797], [6.314, 9.395, 1.568], [5.22, 7.477, 3.957], [3.617, 8.499, 7.075], [9.944, 8.437, 2.514], [11.387, 5.385, 7.702], [6.716, 2.662, 6.63], [11.511, 1.693, 8.941], [1.382, 0.535, 5.985], [9.491, 4.824, 9.135], [1.294, 6.966, 5.092], [4.604, 8.758, 0.16], [8.556, 11.512, 8.286], [3.101, 11.407, 7.552], [11.595, 3.809, 6.063], [6.679, 2.319, 1.041], [3.012, 10.037, 3.265], [8.666, 1.229, 6.414], [0.057, 9.626, 7.84], [2.32, 9.027, 5.234], [7.759, 10.406, 0.198], [7.254, 8.206, 3.255], [0.913, 6.429, 2.895], [5.049, 10.95, 2.72], [0.398, 10.183, 5.608], [9.859, 5.057, 5.208], [9.318, 8.806, 0.266], [2.253, 9.521, 8.711], [3.183, 0.657, 11.216], [2.203, 3.427, 6.287], [5.146, 0.576, 0.723], [10.685, 7.108, 6.007], [1.712, 3.392, 11.41], [0.96, 7.929, 0.882], [7.955, 7.923, 8.573], [8.375, 0.701, 4.175], [2.684, 5.321, 9.23], [9.562, 0.05, 0.71], [7.653, 4.699, 5.996], [3.104, 5.31, 5.308], [1.155, 10.653, 2.119], [10.407, 3.174, 10.467], [8.699, 2.007, 11.509], [2.049, 2.567, 8.578], [11.142, 3.799, 1.763], [2.678, 10.013, 11.044], [10.751, 11.178, 9.196], [5.804, 2.563, 8.75]]}}, "run_times": ["melt and quenches on learned NEPs in LAMMPS, and an anneal on PET-MAD-S 1.6, 6 runs (104 to 107 atoms): 4,168 to 5,359 s each on 4 vCPUs (AMD EPYC).", "r²SCAN+rVV10 relaxation in VASP, 6 runs (104 to 107 atoms): 588 to 1,382 s each on 16 vCPUs (AMD EPYC).", "r²SCAN response to a field in VASP, 4 runs (104 to 107 atoms): 1,885 to 2,429 s each on 16 vCPUs (AMD EPYC).", "r²SCAN+rVV10 force constants in VASP, 4 runs (104 to 107 atoms): 520 to 1,274 s each on 16 vCPUs (AMD EPYC, Intel Xeon).", "r²SCAN+rVV10 elastic constants in VASP, 6 runs (104 to 107 atoms): 613 to 1,808 s each on 16 vCPUs (AMD EPYC, Intel Xeon).", "HSE06 levels in VASP, 4 runs (104 to 107 atoms): 122 to 360 s each on 16 vCPUs (AMD EPYC, Intel Xeon).", "r²SCAN optical spectrum in VASP, 4 runs (104 to 107 atoms): 523 to 762 s each on 16 vCPUs (AMD EPYC)."]}